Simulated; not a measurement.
{"formula": "EuGeTeO6", "space_group": "P312", "property": "phonon spectrum", "method": {"name": "harmonic phonons by finite displacements in r²SCAN", "program": "The DFT code for the forces and phonopy 4.13 for the interpolation, with our own scripts for the force constants and sums"}, "notes": ["The force constants are from frozen waves at 4 distinct wavevectors, on a superlattice that is at least 10 Å across.", "The electrons are smeared by 0.15 eV, which weakens any anomaly that comes from the Fermi surface.", "The zone's boundary is listed only where a wave doubles the cell.", "The k-points can move a metal's low modes far: in our tests a denser mesh raised one by half in one metal, and made a large imaginary one real in another.", "The dispersion's lines are in the reciprocal axes of the conventional cell, and run from Γ up to the wave that doubles the primitive cell. A point with * is interpolated, which is least sure for the lowest branches, and can make a real mode imaginary. A mode with * that lies below the lowest calculated one may be the interpolation's own error.", "r²SCAN can invent an imaginary mode in a magnetic metal: in our test it gave a stable ferromagnet (hcp Co) a large one, in two programs.", "A negative frequency is an imaginary one.", "The values leave out spin–orbit coupling.", "The remaining notes are on the crystal's structure and ground state.", "r²SCAN can make the volume of a compound of divalent Eu 5% too small.", "Going by its formulas, the lowest mixture of competing phases holds more trivalent Eu than the crystal does. r²SCAN binds that ion too weakly, and so puts the crystal too low against that mixture, by up to about 70 meV per atom.", "r²SCAN can choose the wrong magnetic order in a metal."], "caution": "Some of these results are doubtful; see the notes after them.", "values": {"has_imaginary_modes": null, "most_imaginary_frequency_cm-1": null, "most_imaginary_at": null, "highest_frequency_cm-1": null, "optical_frequencies_at_gamma_cm-1": null, "frequencies_at_zone_boundary_cm-1": null, "dispersion_cm-1": null, "density_of_states": null, "mean_frequency_cm-1": null, "zero_point_energy_meV_per_atom": null, "vibrational_entropy_J_per_K_mol_atoms": null, "isochoric_heat_capacity_J_per_K_mol_atoms": null}, "structure": {"cell": {"a": 5.112, "c": 5.316}, "sites": [["Eu", "1a", 0, 0, 0], ["Ge", "1d", "1/3", "2/3", 0.5], ["Te", "1f", "2/3", "1/3", 0.5], ["O", "6l", 0.0067, 0.3816, 0.703]], "relaxed_in": "r²SCAN", "starting_structure": "a calculated one from the Open Quantum Materials Database"}, "ground_state": {"method": "r²SCAN", "program": "dft", "energy_above_hull_meV_per_atom": 30, "magnetic_order": "antiferromagnetic", "kind_of_order_is_decided_in_this_method": false}, "notes_on_the_results": {"notes": ["Harmonic force constants are symmetric, but those from this crystal's frozen waves depart from that by up to 0.62 eV/Å², where under 0.01 is usual. So the waves' forces are unsound, perhaps because the electrons didn't keep one state as the atoms moved, and they don't show whether the crystal would distort. None of the spectrum's numbers counts as a value.", "The imaginary modes weren't calculated again with more k-points, although too few can make one where the bands are steep.", "There are imaginary modes at 2 of the 4 wavevectors that were calculated. The lowest calculated mode is 285i cm⁻¹ at M. It has 95% of its kinetic energy on O, and moves the atoms mostly perpendicular to c. O moves furthest.", "The sums over the modes don't count as values, since they need every mode to be real. With every imaginary mode, which is 3.3% of all, taken as a real one of the same size, the sums over the zone give a mean frequency of 358 cm⁻¹, a zero-point energy of 66.5 meV per atom, and at 298 K an entropy of 20.2 and a heat capacity of 19.0 J/(K·mol of atoms). The lowest gap in the spectrum runs from 362 to 370 cm⁻¹.", "It's calculated as a metal, without LO–TO splitting, so if the real crystal has a gap, the top of each band of modes may be too low.", "The forces are those of its calculated antiferromagnetic order at 0 K.", "The remaining notes are on the crystal's structure and ground state.", "The magnetic order is undecided, since the lowest states are too close to rank with confidence.", "r²SCAN puts europium's filled 4f states too high, which often closes a gap. In that functional the crystal's electrons nearly fill whole bands, so the real one may well be a semiconductor."], "on_the_method": {"known_error": "This calculation's forces are unsound, so the errors that the method had in our tests don't apply to it."}}, "run_times": {"this_property": ["r²SCAN single point, 47 runs (spin-polarised): from 17 s (18 atoms, 324 k-points) to 11 min (36 atoms, 162 k-points) on 16 vCPUs, summing to 3.4 h.", "phonopy, phonon spectrum and thermal properties from given force constants (9 atoms): 2 s on 4 vCPUs (AMD EPYC).", "phonopy, phonon density of states from given force constants (9 atoms): 2 s on 4 vCPUs (AMD EPYC).", "phonopy, phonon dispersion from given force constants (9 atoms): 1 s on 4 vCPUs (AMD EPYC).", "Together these used 55 vCPU-hours."]}}